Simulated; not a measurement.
{"formula": "TeO2", "space_group": "P4_12_12", "property": "a dopant's or impurity's charge states, levels and formation energy", "of": {"defect": "Br on O's site"}, "series": ["Guests on O's site in TeO2 (P4_12_12)", "Br on O's site in different crystals"], "results": {"r²SCAN": {"method": {"name": "r²SCAN supercell at one k-point, searched from several starting structures in PBEsol, corrected for its size, and set against HSE06's band edges", "program": "VASP 6.6.1 for the supercells and the alignment of the band edges, and our DFT code for the host's permittivities, gap in HSE06 and competing phases, with our own scripts for the search, the relaxations and the size correction", "known_error": "As it's run here, 16 levels of single donors were 0.12 eV from measured ones on average, or 39% of their mean depth. It gave no value for 4 more, which may be the harder ones. The tests of the method as it's run here weren't blind: the calculation, and our rules for which values count, were refined after results on those cases had been seen, though nothing was fitted to them. With earlier builds and no larger supercell, a blind test missed our pass mark on 20 donors, whose depths were 0.15 eV from measured ones on average (75% of the mean depth). Formation energies were checked only for 8 interstitial 3d metals in Si, and were 0.43 eV (16%) from measured ones on average, and mostly too low.", "formation_energies": "They are VASP's, and aren't shifted to our DFT code's, since no repeat in that code gave one. Only one of the host's elements is set by our DFT code's formation energy of the host. VASP's PAW files here are lighter, and on 247 binary compounds such files' formation energies differed from our DFT code's by 2% on average, but by up to 0.6 eV an ion in oxides."}, "values": {"stable_charges": null, "transition_levels": null, "formation_energy_with_fermi_level_at_valence_band_top_eV": null, "formation_energy_with_fermi_level_in_mid_gap_eV": null}}, "HSE06": {"method": {"name": "HSE06 supercell at one k-point, with the atoms relaxed from where r²SCAN left them after a search in PBEsol, and corrected for its size", "program": "Our DFT code, after the semilocal runs in VASP 6.6.1, with our own scripts for the search, the relaxations and the size correction", "known_error": "As it's run here, 19 levels of single donors were 0.10 eV from measured ones on average, or 32% of their mean depth. It gave no value for 1 more, which may be the harder ones. The tests of the method as it's run here weren't blind: the calculation, and our rules for which values count, were refined after results on those cases had been seen, though nothing was fitted to them. With an earlier build of VASP, no larger supercell and the atoms held, a blind test missed our pass mark on 20 donors, whose depths were 0.13 eV from measured ones on average (59% of the mean depth)."}, "values": {"stable_charges": null, "transition_levels": null}}, "DD-RSH-CAM": {"method": {"name": "DD-RSH-CAM supercell at one k-point, with the atoms relaxed from where r²SCAN left them after a search in PBEsol, and corrected for its size", "program": "Our DFT code, after the semilocal runs in VASP 6.6.1, with our own scripts for the search, the relaxations and the size correction", "known_error": "As it's run here, 20 levels of single donors were 0.15 eV from measured ones on average, or 50% of their mean depth, and mostly too deep. The tests of the method as it's run here weren't blind: the calculation, and our rules for which values count, were refined after results on those cases had been seen, though nothing was fitted to them. With an earlier build of VASP, no larger supercell and the atoms held, a blind test missed our pass mark on 17 donors, whose depths were 0.19 eV from measured ones on average (79% of the mean depth)."}, "values": {"stable_charges": null, "transition_levels": null}}}, "agreement": "No functional gave this defect settled charges or levels, so there are none to compare.", "explaining_quantities": {"about": "These are for the first supercell, and the charges that came out stable, except those whose energy is only an estimate. Each functional relaxes from the last one's structure, and stops once it's predicted to gain under 8 meV more (16 in r²SCAN, after its first step), so distances may be a few hundredths of an Å off its own minimum, or still the last one's. One k-point can split bonds that should be equal, by as much as 6% for a soft centre in a narrow gap, and so a splitting of that size doesn't show a real distortion. A guest's move off its site may be false too. Orbitals are Kohn–Sham ones at the supercell's one k-point, which misses the band edges, and count from that functional's own valence-band top with no correction for the cell's charge, so they aren't transition levels. The nearest atoms needn't all be bonded.", "host_band_edges_on_r²SCAN's_structure_with_the_mean_potentials_aligned": {"r²SCAN": {"valence_band_top_eV": 0.0, "conduction_band_bottom_eV": 3.41}, "HSE06": {"valence_band_top_eV": -0.56, "conduction_band_bottom_eV": 3.61}}, "r²SCAN": {"moments_and_shares": "within VASP's atomic spheres", "nearest_atoms_of_the_replaced_atom_Å": {"Te": [1.88, 2.12]}, "by_charge": {"+1": {"is_settled": false, "nearest_atoms_Å": {"Te": [2.6, 2.72, 2.95], "O": [2.8, 2.89, 2.96, 3.09, 3.09]}, "guest_off_its_site_Å": 0.3, "largest_move_of_a_host_atom_Å": 0.61, "the_cell's_moment_μB": 0, "highest_filled_orbital": {"eV": 0.08, "percent_on_the_guest": 6}, "lowest_empty_orbital": {"eV": 3.38, "percent_on_the_guest": 7}}, "-1": {"is_settled": false, "nearest_atoms_Å": {"Te": [2.62, 3.04, 3.06], "O": [2.84, 2.9, 3.0, 3.11, 3.19]}, "guest_off_its_site_Å": 0.31, "largest_move_of_a_host_atom_Å": 1.42, "the_cell's_moment_μB": 0, "highest_filled_orbital": {"eV": 0.74, "percent_on_the_guest": 6}, "lowest_empty_orbital": {"eV": 3.05, "percent_on_the_guest": 3}}, "-3": {"is_settled": false, "nearest_atoms_Å": {"O": [2.82, 2.9, 2.92, 3.01, 3.28, 3.37, 3.43], "Te": [2.89, 3.15, 3.22, 3.42]}, "guest_off_its_site_Å": 0.4, "largest_move_of_a_host_atom_Å": 1.24, "the_cell's_moment_μB": 0, "highest_filled_orbital": {"eV": 1.47, "percent_on_the_guest": 7}, "lowest_empty_orbital": {"eV": 3.07, "percent_on_the_guest": 6}}}}, "HSE06": {"moments_and_shares": "Hirshfeld's and Voronoi's, in our DFT code", "nearest_atoms_of_the_replaced_atom_Å": {"Te": [1.87, 2.11]}, "by_charge": {"+1": {"is_settled": false, "nearest_atoms_Å": {"Te": [2.59, 2.72, 2.96], "O": [2.78, 2.89, 2.96, 3.08, 3.09]}, "guest_off_its_site_Å": 0.33, "largest_move_of_a_host_atom_Å": 0.61, "the_cell's_moment_μB": 0, "highest_filled_orbital": {"eV": 0.07, "percent_on_the_guest": 8}, "lowest_empty_orbital": {"eV": 4.21, "percent_on_the_guest": 8}}, "-1": {"is_settled": false, "nearest_atoms_Å": {"Te": [2.59, 3.05, 3.05], "O": [2.85, 2.89, 3.0, 3.09, 3.19]}, "guest_off_its_site_Å": 0.28, "largest_move_of_a_host_atom_Å": 1.41, "the_cell's_moment_μB": 0, "highest_filled_orbital": {"eV": 0.74, "percent_on_the_guest": 6}, "lowest_empty_orbital": {"eV": 3.82, "percent_on_the_guest": 4}}, "-3": {"is_settled": false, "nearest_atoms_Å": {"Te": [2.83, 3.21, 3.24, 3.44], "O": [2.83, 2.9, 2.92, 2.98, 3.26, 3.36, 3.49, 3.52]}, "guest_off_its_site_Å": 0.45, "largest_move_of_a_host_atom_Å": 1.24, "the_cell's_moment_μB": 0, "highest_filled_orbital": {"eV": 1.57, "percent_on_the_guest": 6}, "lowest_empty_orbital": {"eV": 3.81, "percent_on_the_guest": 7}}}}, "DD-RSH-CAM": {"moments_and_shares": "Hirshfeld's and Voronoi's, in our DFT code", "nearest_atoms_of_the_replaced_atom_Å": {"Te": [1.85, 2.09]}, "by_charge": {"+1": {"is_settled": false, "nearest_atoms_Å": {"Te": [2.56, 2.74, 2.98], "O": [2.79, 2.88, 2.99, 3.06, 3.1]}, "guest_off_its_site_Å": 0.35, "largest_move_of_a_host_atom_Å": 0.61, "the_cell's_moment_μB": 0, "highest_filled_orbital": {"eV": 0.02, "percent_on_the_guest": 7}, "lowest_empty_orbital": {"eV": 5.02, "percent_on_the_guest": 8}}, "-1": {"is_settled": false, "nearest_atoms_Å": {"Te": [2.59, 3.07, 3.08], "O": [2.85, 2.88, 3.0, 3.08, 3.18]}, "guest_off_its_site_Å": 0.26, "largest_move_of_a_host_atom_Å": 1.42, "the_cell's_moment_μB": 0, "highest_filled_orbital": {"eV": 0.72, "percent_on_the_guest": 8}, "lowest_empty_orbital": {"eV": 4.59, "percent_on_the_guest": 4}}, "-3": {"is_settled": false, "nearest_atoms_Å": {"Te": [2.78, 3.26, 3.28], "O": [2.86, 2.91, 2.93, 2.97, 3.25, 3.34]}, "guest_off_its_site_Å": 0.48, "largest_move_of_a_host_atom_Å": 1.26, "the_cell's_moment_μB": 0, "highest_filled_orbital": {"eV": 1.64, "percent_on_the_guest": 5}, "lowest_empty_orbital": {"eV": 4.53, "percent_on_the_guest": 7}}}}}, "structure": {"host": {"relaxed_in": "r²SCAN", "relaxed_by": "our DFT code", "cell": {"a": 4.844, "c": 7.703}, "sites": [["Te", "4a", 0.0299, 0.0299, 0], ["O", "8b", 0.1388, 0.2619, 0.1841]], "starting_structure": "a measured one from the Crystallography Open Database"}, "defect_in_r²SCAN": {"supercell_vectors_Å": [[-9.689, 0.0, 0.0], [0.0, -9.689, 0.0], [-4.844, -4.844, 7.703]], "the_16_nearest_atoms_from_the_guest_by_charge_Å": {"+1, not settled": [["Te", -0.52, -1.61, -1.98], ["Te", 2.2, 1.52, 0.48], ["O", -1.65, 0.12, -2.26], ["O", 1.0, 1.98, 1.86], ["Te", -0.62, -1.62, 2.39], ["O", -1.79, -2.13, 1.01], ["O", 1.21, -2.61, -1.14], ["O", 1.52, 2.51, -0.99], ["Te", -3.05, 1.23, 0.4], ["O", -1.66, 2.75, 0.9], ["O", 0.76, -0.87, -3.13], ["O", -2.19, -0.27, 2.82], ["O", 0.7, -3.18, 1.79], ["O", 3.13, 0.25, -2.01], ["O", 3.07, -2.04, 0.86], ["O", 2.67, -0.17, 2.77]], "-1, not settled": [["Te", -0.84, -1.59, -1.92], ["O", 0.35, 1.46, 2.41], ["O", -1.91, 0.16, -2.17], ["O", 1.34, 2.39, -1.22], ["Te", 2.62, 1.54, -0.18], ["Te", -0.99, -1.63, 2.39], ["O", 0.83, -2.8, -1.07], ["O", 0.53, -0.93, -3.01], ["O", -2.29, -2.26, 1.02], ["O", -2.0, 2.49, 1.19], ["Te", -3.3, 1.06, 0.57], ["O", 2.91, 0.24, -2.08], ["O", 2.71, -2.2, 0.94], ["O", 2.66, 0.03, 2.61], ["O", 0.25, -3.28, 1.85], ["O", -2.56, -0.21, 2.91]], "-3, not settled": [["O", -2.14, 0.23, -1.81], ["Te", 2.53, 1.39, -0.02], ["O", 1.16, -2.6, -0.54], ["O", 0.43, 1.34, 2.55], ["O", 1.42, 2.4, -1.13], ["Te", -0.91, -1.83, 2.4], ["Te", -0.36, -2.59, -1.89], ["O", -1.94, 2.34, 1.22], ["O", 0.52, -1.3, -3.06], ["Te", -3.26, 0.91, 0.5], ["O", -2.1, -2.54, 0.95], ["O", 2.89, 0.02, -2.01], ["O", 2.57, -0.27, 2.63], ["O", -2.34, -0.52, 2.83], ["Te", -0.68, 3.33, -1.53], ["Te", 1.76, 0.61, -3.43]]}}}, "notes": {"on all the methods": ["Charges from +1 to −3 were calculated, in a supercell of 48 atoms whose images lie 9.7 Å apart. There, at one mean-value k-point, away from Γ, VASP relaxed 28 defect structures with PBEsol, and then, with r²SCAN, the best at each charge that the defect held. A relaxation stops, often at its first step in the second functional, once it is predicted to gain under 4 meV more in the first or 8 meV in the second (16 after its first step), and that gain is counted. One that runs out of steps may have up to 50 meV left. The size correction (after Kumagai and Oba) uses a static permittivity of 19 to 24 by axis.", "Only the nearest neighbours are listed, so longer bonds may be left out.", "Every value leaves out spin–orbit coupling, which in r²SCAN narrows the host's gap by 0.09 eV (3%).", "The host was relaxed with its symmetry kept. On a coarser k-mesh that both codes took, VASP's gap with the supercell's PAW files differs from our DFT code's in HSE06 by +0.014 eV (+0.3%), and in DD-RSH-CAM by −0.061 eV (−1.2%). The conduction-band bottom is set by our DFT code's gap, so depths below it from VASP's cells would change by as much against VASP's own.", "DD-RSH-CAM's share of exact exchange comes from the electronic permittivity in r²SCAN, and wasn't made self-consistent. Fitted to the screening in the random-phase approximation on r²SCAN's bands, its inverse range is 1.34 Å⁻¹.", "The search can miss a lower structure. In the quickest 59 settled defects of a random sample, twelve further random starting structures at each charge that they held lowered the least energy at some Fermi level by over 0.1 eV in 8, in r²SCAN's first supercell, and by up to 1.3 eV (26% of that gap). This record's search had no such random structures.", "To scale any error here, 0.1 eV is 2.4% of this crystal's gap in HSE06. The tests and other runs of ours that the methods' notes cite mostly used earlier builds of the programs."], "on r²SCAN": ["The band edges are HSE06's, by our DFT code, 4.2 eV apart, with the top placed by VASP. Aligned by the mean electrostatic potential, HSE06's valence-band top lies 0.56 eV below r²SCAN's, and its conduction-band bottom 0.20 eV above r²SCAN's, whose gap is 3.41 eV with the supercell's settings. Unless it is said below, a deep level stays put while those edges move, so its depth changes by that edge's shift.", "The defect's levels aren't settled, since at a charge of −2 a rearrangement reached the far half of the cell. Started from the same rearrangement, the perfect supercell gains nothing that matters in PBEsol, so the rearrangement is the defect's own, and reaches too far for this cell.", "The study goes on without counting those runs of the defect, so none of the numbers below is settled. That leaves no calculated state at a charge of −2, though one there may be stable. It may lie far lower, so any formation energy below may be far too high, and any charge beyond those that were calculated is a guess. As the Fermi level rises through the gap, the defect's charge goes from +1 to −1, then −3. (+1/−1) lies 3.00 eV above the valence-band top and 1.17 eV below the conduction-band bottom. It takes more than one electron at once (negative U), and there the charge 0 lies 0.39 eV higher. (−1/−3) isn't settled: at a charge of −2, a state that holds its hole may be missing. Whatever that state's energy, the charges −1 and −3 cross 3.41 eV above the valence-band top and 0.76 eV below the conduction-band bottom. The charge of −1 may not be stable at all, since the state at a charge of −2 may lie lower. A missing state could only deepen the donor level.", "At a charge of +1, it has 3 Te at 2.60 to 2.95 Å and 5 O at 2.80 to 3.09 Å, where O had 3 Te at 1.88 to 2.93 Å and 5 O at 2.70 to 2.93 Å, and lies 0.3 Å off the site. At a charge of −1, it has 3 Te at 2.62 to 3.06 Å and 5 O at 2.84 to 3.19 Å, where O had 3 Te at 1.88 to 2.93 Å and 5 O at 2.70 to 2.96 Å, and lies 0.3 Å off the site, and one Te atom has moved 1.4 Å away from the defect's site. At a charge of −3, it has 7 O at 2.82 to 3.43 Å and 4 Te at 2.89 to 3.42 Å, where O had 4 Te at 1.88 to 3.53 Å and 6 O at 2.70 to 2.96 Å, and lies 0.4 Å off the site, and 2 Te atoms have moved 1.2 Å away from the defect's site.", "Formation energy, not settled: 2.33 eV with the Fermi level in mid-gap (0.25 eV at the valence-band top and 0.56 eV at the conduction-band bottom), under the conditions of growth that favour the defect most, with chemical potentials, counted from the elements at 0 K, of −1.08 eV for Br and −1.59 eV for O, in equilibrium with Br₂ gas at 1000 K and 1 bar and elemental Te.", "At a charge of −1 the defect can capture a hole from the valence-band top, which frees 2.61 eV. Its luminescence isn't settled, since its levels aren't, so these numbers are only for information. The atoms then move, by 17.3 amu^½ Å in mass-weighted distance, and give 1.50 eV to phonons, so the emission peaks at 1.11 eV. Of that relaxation, 0.20 eV is the correction for the cell's size, mostly for the ions' polarisation beyond it. The motion and its forces are only those within the cell. By the forces that set off that motion, the phonons' mean energy is 20 meV, and so the Huang–Rhys factor is 76. That makes the band 0.41 eV wide at half its height in the cold, and 0.67 eV at 300 K. The two states' parabolas cross 0.20 eV up, which is the classical barrier to capture without light. Any error in HSE06's gap passes into these energies. This capture is at the level (0/−1), 2.61 eV above the valence-band top and 1.56 eV below the conduction-band bottom. That isn't among the levels above, since the state at a charge of 0 misses being stable by 0.39 eV where it comes nearest. In that state, with one unpaired electron and 55% of the atoms' spin on one Te, it has 3 Te at 2.61 to 2.98 Å and 5 O at 2.90 to 3.17 Å, where O had 3 Te at 1.88 to 2.93 Å and 5 O at 2.70 to 2.93 Å, and lies 0.3 Å off the site.", "At a charge of −1 and −3 at least one starting structure didn't settle, or moved atoms too far out for this cell, and is left out. The search stops at a charge of −3, though the defect may have room for more electrons. So a level may be missing, and the formation energy too high where the Fermi level is high. Runs beyond it were made, but some didn't settle or moved atoms too far out for this cell.", "These further numbers aren't settled. A state at a charge of −2 isn't counted, since a rearrangement reached the far half of the cell. If it is counted, then by r²SCAN's own states, at +1, 0, −1, −2 and −3, (−1/−2) lies 0.80 eV below the conduction-band bottom, and (−2/−3) lies 0.72 eV below the conduction-band bottom.", "The chemical potentials rest on energies at 0 K in r²SCAN, by our DFT code, of the elements, the host and any competing phases, each relaxed within its symmetry and searched for lower magnetic states in small cells. Those phases were picked from lists of known and predicted crystals by earlier calculations and learned potentials' estimates, so one may have been missed. Unmeasured cells that seem to be only the host with a little of the guest weren't counted."], "on HSE06": ["The defect's levels aren't settled, since at a charge of −2 a rearrangement reached the far half of the cell. Started from the same rearrangement, the perfect supercell gains nothing that matters in PBEsol, so the rearrangement is the defect's own, and reaches too far for this cell. The study goes on without counting those runs of the defect, so none of the numbers below is settled. That leaves no calculated state at a charge of −2, though one there may be stable. It may lie far lower, so any formation energy below may be far too high, and any charge beyond those that were calculated is a guess.", "Our DFT code then relaxed the perfect cell and six of the defect's structures in HSE06, on the same lattice. The perfect cell's atoms moved by up to 0.02 Å, which gained 0.09 eV, and the defect's structures were given the same moves beforehand. The valence-band top and the gap of 4.20 eV are HSE06's by our DFT code for the crystal's own cell, whose atoms were relaxed likewise, but on a k-mesh and with its symmetry kept. That widened the gap by 0.03 eV.", "At each structure's end our DFT code searched for a lower electronic state, with the net spin free. The atoms were held in that search, so it can miss a state that is lower only once they have moved. For the states that count it found none more than 0.03 eV lower.", "As the Fermi level rises through the gap, the defect's charge goes from +1 to −1, then −3. (+1/−1) lies 3.00 eV above the valence-band top and 1.20 eV below the conduction-band bottom. It takes more than one electron at once (negative U), and there the charge 0 lies 0.38 eV higher. (−1/−3) isn't settled: at a charge of −2, a state that holds its hole may be missing. Whatever that state's energy, the charges −1 and −3 cross 3.36 eV above the valence-band top and 0.83 eV below the conduction-band bottom. The charge of −1 may not be stable at all, since the state at a charge of −2 may lie lower.", "Counting from the valence-band top, the study from r²SCAN's energies, in HSE06's gap of 4.17 eV on r²SCAN's structure, has (+1/−1) at 3.00 eV; (−1/−3) unsettled at 3.41 eV.", "At a charge of +1, it has 3 Te at 2.59 to 2.96 Å and 5 O at 2.78 to 3.09 Å, where O had 3 Te at 1.87 to 2.95 Å and 5 O at 2.70 to 2.95 Å, and lies 0.3 Å off the site. At a charge of −1, it has 3 Te at 2.59 to 3.05 Å and 4 O at 2.85 to 3.09 Å, where O had 3 Te at 1.87 to 2.95 Å and 4 O at 2.70 to 2.79 Å, and lies 0.3 Å off the site, and one Te atom has moved 1.4 Å away from the defect's site. At a charge of −3, it has 4 Te at 2.83 to 3.44 Å and 6 O at 2.83 to 3.36 Å, where O had 4 Te at 1.87 to 3.56 Å and 5 O at 2.70 to 2.94 Å, and lies 0.5 Å off the site, and 2 Te atoms have moved 1.2 Å away from the defect's site.", "The defect's own relaxation in HSE06 gained 0.02 eV at +1, 0.03 eV at 0, 0.05 eV at −1 and 0.06 eV at −3.", "At a charge of −1 the defect can capture a hole from the valence-band top, which frees 2.62 eV. Its luminescence isn't settled, since its levels aren't, so these numbers are only for information. The atoms then move, by 18.0 amu^½ Å in mass-weighted distance, and give 1.84 eV to phonons, so the emission peaks at 0.78 eV. Of that relaxation, 0.19 eV is the correction for the cell's size, mostly for the ions' polarisation beyond it. The motion and its forces are only those within the cell. By the forces that set off that motion, the phonons' mean energy is 21 meV, and so the Huang–Rhys factor is 88. That makes the band 0.46 eV wide at half its height in the cold, and 0.75 eV at 300 K. The two states' parabolas cross 0.08 eV up, which is the classical barrier to capture without light. Any error in HSE06's gap passes into these energies. This capture is at the level (0/−1), 2.62 eV above the valence-band top and 1.58 eV below the conduction-band bottom. That isn't among the levels above, since the state at a charge of 0 misses being stable by 0.38 eV where it comes nearest. In that state, with one unpaired electron and 53% of the atoms' spin on one Te, it has 3 Te at 2.60 to 2.98 Å and 4 O at 2.91 to 3.03 Å, where O had 3 Te at 1.87 to 2.95 Å and 4 O at 2.70 to 2.95 Å, and lies 0.4 Å off the site.", "At a charge of −1 and −3 at least one starting structure didn't settle, or moved atoms too far out for this cell, and is left out. The search stops at a charge of −3, though the defect may have room for more electrons. So a level may be missing where the Fermi level is high. Runs beyond it were made, but some didn't settle or moved atoms too far out for this cell.", "These further numbers aren't settled. A state at a charge of −2 isn't counted, since a rearrangement reached the far half of the cell before the hybrid's own relaxation. If it is counted, then by HSE06's own states, at +1, 0, −1, −2 and −3, (−1/−2) lies 0.87 eV below the conduction-band bottom, and (−2/−3) lies 0.79 eV below the conduction-band bottom."], "on DD-RSH-CAM": ["The defect's levels aren't settled, since at a charge of −2 a rearrangement reached the far half of the cell. Started from the same rearrangement, the perfect supercell gains nothing that matters in PBEsol, so the rearrangement is the defect's own, and reaches too far for this cell. The study goes on without counting those runs of the defect, so none of the numbers below is settled. That leaves no calculated state at a charge of −2, though one there may be stable. It may lie far lower, so any formation energy below may be far too high, and any charge beyond those that were calculated is a guess.", "Our DFT code then relaxed the perfect cell and six of the defect's structures in DD-RSH-CAM, on the same lattice. The perfect cell's atoms moved by up to 0.05 Å, which gained 0.74 eV, and the defect's structures were given the same moves beforehand. The valence-band top and the gap of 4.97 eV are DD-RSH-CAM's by our DFT code for the crystal's own cell, whose atoms were relaxed likewise, but on a k-mesh and with its symmetry kept. That widened the gap by 0.08 eV. DD-RSH-CAM's share of exact exchange falls from 100% at short range to 20% at long range, which is the inverse of the crystal's electronic permittivity, and is half way between at 0.4 Å.", "At each structure's end our DFT code searched for a lower electronic state, with the net spin free. The atoms were held in that search, so it can miss a state that is lower only once they have moved. For the states that count it found none more than 0.03 eV lower.", "As the Fermi level rises through the gap, the defect's charge goes from +1 to −1, then −3. (+1/−1) lies 3.58 eV above the valence-band top and 1.39 eV below the conduction-band bottom. It takes more than one electron at once (negative U), and there the charge 0 lies 0.24 eV higher. (−1/−3) isn't settled: at a charge of −2, a state that holds its hole may be missing. Whatever that state's energy, the charges −1 and −3 cross 3.77 eV above the valence-band top and 1.20 eV below the conduction-band bottom. The charge of −1 may not be stable at all, since the state at a charge of −2 may lie lower.", "Counting from the valence-band top, the study from r²SCAN's energies, in HSE06's gap of 4.2 eV, has (+1/−1) at 3.00 eV; (−1/−3) unsettled at 3.41 eV. That puts (+1/−1) 1.17 eV below HSE06's conduction-band bottom.", "At a charge of +1, it has 3 Te at 2.56 to 2.98 Å and 5 O at 2.79 to 3.10 Å, where O had 3 Te at 1.85 to 3.00 Å and 5 O at 2.69 to 3.01 Å, and lies 0.3 Å off the site. At a charge of −1, it has 3 Te at 2.59 to 3.08 Å and 4 O at 2.85 to 3.08 Å, where O had 3 Te at 1.85 to 3.00 Å and 4 O at 2.69 to 2.77 Å, and lies 0.3 Å off the site, and one Te atom has moved 1.4 Å away from the defect's site. At a charge of −3, it has 3 Te at 2.78 to 3.28 Å and 6 O at 2.86 to 3.34 Å, where O had 3 Te at 1.85 to 3.00 Å and 5 O at 2.69 to 2.90 Å, and lies 0.5 Å off the site, and 2 Te atoms have moved 1.2 to 1.3 Å away from the defect's site.", "The defect's own relaxation in DD-RSH-CAM gained 0.06 eV at +1, 0.06 eV at 0, 0.25 eV at −1 and 0.24 eV at −3.", "At a charge of −1 the defect can capture a hole from the valence-band top, which frees 3.34 eV. Its luminescence isn't settled, since its levels aren't, so these numbers are only for information. The atoms then move, by 18.5 amu^½ Å in mass-weighted distance, and give 2.28 eV to phonons, so the emission peaks at 1.06 eV. Of that relaxation, 0.21 eV is the correction for the cell's size, mostly for the ions' polarisation beyond it. The motion and its forces are only those within the cell. By the forces that set off that motion, the phonons' mean energy is 21 meV, and so the Huang–Rhys factor is 111. That makes the band 0.51 eV wide at half its height in the cold, and 0.83 eV at 300 K. The two states' parabolas cross 0.12 eV up, which is the classical barrier to capture without light. Any error in DD-RSH-CAM's gap passes into these energies. This capture is at the level (0/−1), 3.34 eV above the valence-band top and 1.63 eV below the conduction-band bottom. That isn't among the levels above, since the state at a charge of 0 misses being stable by 0.24 eV where it comes nearest. In that state, with one unpaired electron and 55% of the atoms' spin on one Te, it has 3 Te at 2.60 to 3.00 Å and 4 O at 2.90 to 3.06 Å, where O had 3 Te at 1.85 to 3.00 Å and 4 O at 2.69 to 3.01 Å, and lies 0.5 Å off the site.", "At a charge of −1 and −3 at least one starting structure didn't settle, or moved atoms too far out for this cell, and is left out. The search stops at a charge of −3, though the defect may have room for more electrons. So a level may be missing where the Fermi level is high. Runs beyond it were made, but some didn't settle or moved atoms too far out for this cell.", "These further numbers aren't settled. A state at a charge of −2 isn't counted, since a rearrangement reached the far half of the cell before the hybrid's own relaxation. If it is counted, then by DD-RSH-CAM's own states, at +1, 0, −1, −2 and −3, (−1/−2) lies 1.28 eV below the conduction-band bottom, and (−2/−3) lies 1.13 eV below the conduction-band bottom."]}, "run_times": ["HSE06 single point, with a search for lower states, in our DFT code, 2 runs (48 atoms): 151 to 659 s each on 8 vCPUs (AMD EPYC, Intel Xeon).", "HSE06 relaxation, with a search for lower states, in our DFT code, 7 runs (48 atoms): 140 to 523 s each on 8 vCPUs (AMD EPYC).", "HSE06 band edges of the host in our DFT code (12 atoms): 13 s on 16 vCPUs (AMD EPYC).", "HSE06 relaxation of the host's own cell in our DFT code (12 atoms): 64 s on 8 vCPUs (Intel Xeon).", "HSE06 band edges of the host in our DFT code (12 atoms): 73 s on 8 vCPUs (Intel Xeon).", "DD-RSH-CAM single point, with a search for lower states, in our DFT code, 2 runs (48 atoms): 201 to 868 s each on 8 vCPUs (AMD EPYC, Intel Xeon).", "DD-RSH-CAM relaxation, with a search for lower states, in our DFT code, 8 runs (48 atoms): 189 to 2,319 s each on 8 vCPUs (AMD EPYC, Intel Xeon).", "DD-RSH-CAM band edges of the host in our DFT code (12 atoms): 32 s on 16 vCPUs (AMD EPYC).", "DD-RSH-CAM relaxation of the host's own cell in our DFT code (12 atoms): 380 s on 8 vCPUs (Intel Xeon).", "DD-RSH-CAM band edges of the host in our DFT code (12 atoms): 66 s on 8 vCPUs (AMD EPYC)."]}